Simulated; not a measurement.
{"formula": "Ti3Au4", "space_group": "I4/mmm", "property": "phonon-limited electrical resistivity", "method": {"name": "An attempt at harmonic phonons and their coupling to each spin's electrons by linear response in PBEsol, without spin–orbit coupling, and then at the Boltzmann equation with the spins held as they came out, whose result our own script scales to the converged plasma energies", "program": "dft"}, "notes": ["Its metals are perfectly ordered here, and a real alloy of them may not be. The resistivity is the ordered model's. Scattering by disorder is left out, and can far outweigh the phonons', so the disordered alloy's may be many times higher.", "Magnons and disorder of the spins are left out. They add to the resistivity and mix the two spins' currents, the more so the nearer the ordering temperature is, which isn't calculated here. Spin–orbit coupling, which mixes the spins, is left out too, and may matter with Au.", "These numbers are for spins that are held in order, which can itself make directions differ. If the real crystal orders only below 300 K, or not at all, then at 300 K its current isn't polarised, and any disordered moments may scatter more than the phonons do.", "It's in PBEsol since we don't run r²SCAN's linear response on magnets.", "The remaining notes are on the crystal's structure and ground state.", "r²SCAN can give a metal moments that are too large, or that the real one lacks, and can choose the wrong order."], "caution": "Some of these results are doubtful; see the notes after them.", "structure": {"cell": {"a": 3.37, "c": 20.77}, "sites": [["Ti", "2a", 0, 0, 0], ["Ti", "4e", 0, 0, 0.2896], ["Au", "4e", 0, 0, 0.1454], ["Au", "4e", 0, 0, 0.4313]], "relaxed_in": "r²SCAN", "starting_structure": "a calculated one, made by putting other elements into a structure from the Materials Project or the Crystallography Open Database and relaxing it with the learned potential PET-OMat"}, "values": {"resistivity_300K_microohm_cm": null}, "ground_state": {"method": "r²SCAN", "program": "dft", "energy_above_hull_meV_per_atom": 8, "magnetic_order": "ferromagnetic", "kind_of_order_is_decided_in_this_method": false}, "notes_on_the_results": {"notes": ["No value is given. PBEsol loses or turns 58% of its moments, so the response would be of another state than the ground state's. Either state may be the real one.", "The run's numbers follow all the same. They may be far off.", "The DFT code relaxed the crystal again in PBEsol, starting from the ground state's magnetic order, where its volume is 2.4% smaller. The moments within its atoms' spheres are 59% below the ground state's, and its net moment is 0.29 μB per formula unit, against the ground state's 0.64. Linear response gave its harmonic phonons and their coupling to each spin's electrons, on a mesh that stands for a supercell 16 Å wide.", "With the spins held as they came out, the Boltzmann equation gives a perfect crystal 39.5 μΩ cm from phonons at 300 K, as the inverse of its mean conductivity. It is 28.4 in the plane of a and b, and 185 along c. The mean free path, weighted by the current, is 5.33 nm.", "Carriers, in PBEsol: those of the majority spin have a plasma energy of 1.91 eV and 0.44 states per eV per atom, with λ = 0.50 and λ_tr = 0.42. Those of the minority have a plasma energy of 2.30 eV and 0.27 states per eV per atom, with λ = 0.27 and λ_tr = 0.27. λ_tr counts each collision by how much it turns the current.", "By Ziman's formula, each spin's conductivity goes as its plasma energy squared over λ_tr. If only phonons scatter, and no collision flips a spin, the current's spin polarisation is then −38% in the mean over directions, and runs from −50% to −37% with the direction.", "By Drude's formula, the resistivity is scaled from the plasma energies on the Fermi surface's mesh to the converged ones. On half as many points along each axis of that mesh, it differs by up to 3%. For any spin that carries much of the current, the full mesh's density of states is within 3% of the converged one. The phonons' own mesh wasn't refined. The phonons were calculated directly at none of the wavevectors that would double the primitive cell, so an instability there could be missed.", "The remaining notes are on the crystal's structure and ground state.", "The magnetic order is undecided, since the lowest states are too close to rank with confidence."], "on_the_method": {"known_error": "It leaves out magnons and disorder of the spins, and in our tests it gave 0.24 to 0.79 times the measured resistivities of seven magnets that are ordered at 300 K, and Fe's current a polarisation of 21%, against 77% measured in a film (arXiv:2412.20531). Those runs had passed the checks that this one failed."}}, "run_times": {"this_property": ["PBEsol single point, 2 runs (7 atoms, spin-polarised): 4 s (100 k-points) and 32 s (1,125 k-points) on 4 vCPUs (Intel Xeon).", "PBEsol relaxation (7 atoms, 324 k-points, spin-polarised, 6 steps): 19 s on 4 vCPUs (Intel Xeon).", "PBEsol DFPT electron–phonon coupling with its ground state and Boltzmann resistivity (7 atoms, 200 k-points, 25-point q-mesh, 5,400-point fine k- and q-mesh, spin-polarised): 50 min on 60 vCPUs (Intel Xeon).", "Together these used 50 vCPU-hours."]}}